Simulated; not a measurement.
{"title": "H* + H* → H₂(g), at two top atoms that face each other across a trough (In–H and Sb–H) on InSb(110)", "sort": "recombinative desorption", "process": "epitaxy on InSb from the vapour, or its doping, pretreatment or contamination", "equation": "H* + H* → H₂(g)", "surface": "InSb(110): unreconstructed, and the face of cleavage rather than the usual one of growth. It is clean but for the reacting site. The site is two top atoms that face each other across a trough (In and Sb), which each bear H. In the equation, * marks a group on the surface.", "series": [{"series": "recombinative desorption, as the crystal changes (reaction: H* + H* → H₂(g); face: (110); cover of the other sites: none; site: two top atoms that face each other across a trough)", "what_changes": "the crystal", "here": "InSb, at two top atoms that face each other across a trough (In–H and Sb–H)"}, {"series": "recombinative desorption, as the site changes (reaction: H* + H* → H₂(g); crystal: InSb; face: (110); cover of the other sites: none)", "what_changes": "the site", "here": "at two top atoms that face each other across a trough (In–H and Sb–H)"}, {"series": "recombinative desorption, as the reaction changes (crystal: InSb; face: (110); cover of the other sites: none; site: two top atoms that face each other across a trough)", "what_changes": "the reaction", "here": "H* + H* → H₂(g), at two top atoms that face each other across a trough (In–H and Sb–H)"}], "method": {"slab": "The slab has 5 atomic layers, and was built at the bulk's r²SCAN+rVV10 lattice constants. Its lowest layer is held, as is the underside's ending of H. The top's reconstruction and cover were chosen, and weren't tested against others. For this record DFT relaxed all but the 24 held atoms of the slab's 74 (In₃₀Sb₃₀H₁₄), in a periodic cell of 13.83 by 13.04 Å at 90° (1.80 nm²) that is 25 Å high.", "dft": "Plane-wave PAW DFT in our DFT code, with a cutoff of 510 eV (around which the plane waves fade out), a 2×2 mesh of k-points shifted from Γ by 0.5 and 0.5 of a step, Gaussian smearing of 0.02 eV and a dipole correction. Each gas is one molecule in a box, at the same cutoff. Structures were converged on r²SCAN+rVV10's own forces, to 0.03 eV/Å unless a doubt says otherwise, by our optimiser, in which a learned potential only chooses the next point. Each energy is then a single point with a search for lower electronic states, magnetic ones included. The values in HSE06-D3(BJ), rev-vdW-DF2, RPBE and ωB97M-V are such single points on r²SCAN+rVV10's structures, and not those methods' own minima or saddles. RPBE has no dispersion term, so can put a state that dispersion binds, as it does a large adsorbed molecule, far too high.", "search": "Paths were searched with the potential PET-MAD (PET-MAD-S 1.6, learned from r²SCAN without spin), with D3(BJ) added. From 1 choice of reacting atoms it relaxed 95 poses with the bonds half made, tried to climb from 1 of them to saddles, and drove the bonds from 10 other starts, and found 11 paths, repeats included. One of the lowest paths was then tried in DFT. Each saddle has a negative curvature in DFT, and was followed down on both sides. A lower path, or another reaction altogether, may exist.", "zero_point_terms": "They are harmonic, from the vibrations of 10 atoms at and around the reacting bonds, with all the others held. Each is for r²SCAN+rVV10's own states, and needn't suit a method whose value is between others.", "warnings": "The optimiser's points go through the program's interface for dynamics, which can warn of a trajectory's energy whenever the search jumps to an unrelated structure. A real change of electronic state at a given structure shows against its single point, and is then listed as a doubt."}, "known_errors": ["This sort of step missed our check against measurements. Against 6 measured barriers to the desorption of H₂ from Si, Ge and diamond, and of HCl and HBr from Ge, with zero-point terms added and the lowest of our mechanisms for each, r²SCAN+rVV10 was off by 0.33 eV on average (15% of their mean size), and too high in 4. On the same structures the error was 0.34 eV (15%) in HSE06-D3(BJ), 0.43 eV (19%) in rev-vdW-DF2, 0.49 eV (21%) in RPBE. Of 8 differences over 0.3 eV between those cases, r²SCAN+rVV10 had the right sign in 8, and was off by 0.63 eV (39%) on average. Most of the references rest on desorption peaks with an assumed prefactor, and are uncertain by about 15%. The largest misses, on diamond, are each for one mechanism. ", "In 94 random steps of this kind, a second search with two to four times the tries found a path more than 0.1 eV lower, or one with no barrier, in 6, where barriers averaged 1.0 eV. Six slower ones hadn't ended, and neither search can find a mechanism that wasn't among its routes.", "On our structures, mostly of non-metals, VASP's single points repeated 133 of r²SCAN+rVV10's barriers to 0.008 eV on average (1% of their mean size), and 159 reaction energies to 0.012 eV (1%). A finer k-mesh moved such values by under 0.01 eV on average (under 1%), and by 0.17 eV at most.", "Energies are electronic ones, extrapolated to no smearing, with no zero-point, thermal or entropy terms and no spin–orbit coupling. They hold for this slab and coverage, and the slab's size wasn't varied for this case."], "reacting_bonds": {"site_and_mechanism": "the two groups join and leave", "bonds_to_form": ["H73–H74"], "bonds_to_break": ["In8–H73", "Sb10–H74"]}, "outcome": "One saddle was found on the path.", "values": [{"quantity": "barrier", "definition": "The energy of the saddle less that of the surface before the step.", "eV": {"r²SCAN+rVV10": 0.59, "HSE06-D3(BJ)": 0.68, "rev-vdW-DF2": 0.47, "RPBE": 0.5, "ωB97M-V": 0.98}, "agreement": "The slab's 4 methods with dispersion span 0.51 eV, or 86% of r²SCAN+rVV10's value.", "zero_point_term_to_add_eV": {"r²SCAN+rVV10": -0.08}}, {"quantity": "reverse barrier", "definition": "The energy of the saddle less that of the path's end.", "eV": {"r²SCAN+rVV10": 1.3, "HSE06-D3(BJ)": 1.37, "rev-vdW-DF2": 1.23, "RPBE": 1.31, "ωB97M-V": 1.63}, "agreement": "The slab's 4 methods with dispersion span 0.40 eV, or 31% of r²SCAN+rVV10's value.", "zero_point_term_to_add_eV": {"r²SCAN+rVV10": -0.06}}, {"quantity": "reaction energy", "definition": "The energy of the products apart less that of the surface before the step. It's negative where the step releases energy. The surface after is the lowest of 2 relaxed forms.", "eV": {"r²SCAN+rVV10": -0.64, "HSE06-D3(BJ)": -0.59, "rev-vdW-DF2": -0.71, "RPBE": -0.85, "ωB97M-V": -0.55}, "agreement": "The slab's 4 methods with dispersion agree on the sign, and span 0.16 eV, or 25% of r²SCAN+rVV10's value. RPBE, without dispersion, has the same sign as r²SCAN+rVV10.", "zero_point_term_to_add_eV": {"r²SCAN+rVV10": -0.06}}, {"quantity": "reaction energy before anything leaves", "definition": "The energy of the path's end less that of the surface before the step.", "eV": {"r²SCAN+rVV10": -0.71, "HSE06-D3(BJ)": -0.69, "rev-vdW-DF2": -0.76, "RPBE": -0.82, "ωB97M-V": -0.66}, "agreement": "The slab's 4 methods with dispersion agree on the sign, and span 0.10 eV, or 14% of r²SCAN+rVV10's value. RPBE, without dispersion, has the same sign as r²SCAN+rVV10.", "zero_point_term_to_add_eV": {"r²SCAN+rVV10": -0.01}}, {"quantity": "desorption energy of what leaves", "definition": "The energy of the products apart less that of the path's end. It includes the surface's relaxation afterwards, and no barrier to it was searched for.", "eV": {"r²SCAN+rVV10": 0.07, "HSE06-D3(BJ)": 0.1, "rev-vdW-DF2": 0.06, "RPBE": -0.03, "ωB97M-V": 0.1}, "agreement": "The slab's 4 methods with dispersion agree on the sign, and span 0.04 eV.", "zero_point_term_to_add_eV": {"r²SCAN+rVV10": -0.05}}], "rate_constants": {"about": "log₁₀ of rates in s⁻¹ over one saddle at one site, by harmonic transition-state theory. Each takes its method's energies, and r²SCAN+rVV10's quantum vibrations of the atoms that the zero-point terms cover, with those under 50 cm⁻¹ raised to that. The spread is that of the methods with dispersion. It isn't the whole error, since tunnelling, other paths, anharmonic motion and the other atoms' entropy are left out. None is given where a barrier is too low for the theory, or from a molecule that the method binds by under 3kT. They haven't been checked against measurements, and aren't rates of growth or etching.", "tables": [{"of": "From the surface before the step over the saddle.", "rates": [{"celsius": 300, "log10_per_second": {"r²SCAN+rVV10": 8.1, "HSE06-D3(BJ)": 7.3, "rev-vdW-DF2": 9.2, "RPBE": 9.0, "ωB97M-V": 4.7}, "spread_in_decades": 4.5}, {"celsius": 400, "log10_per_second": {"r²SCAN+rVV10": 8.8, "HSE06-D3(BJ)": 8.1, "rev-vdW-DF2": 9.7, "RPBE": 9.5, "ωB97M-V": 5.9}, "spread_in_decades": 3.8}, {"celsius": 500, "log10_per_second": {"r²SCAN+rVV10": 9.3, "HSE06-D3(BJ)": 8.7, "rev-vdW-DF2": 10.1, "RPBE": 10.0, "ωB97M-V": 6.8}, "spread_in_decades": 3.3}]}]}, "states": {"about": "All of these are r²SCAN+rVV10's, unless a key names another method. An atom's number is its place in the cell, and a bonded neighbour is any atom within about 1.3 times the sum of the covalent radii, which at a saddle can be a mere contact. Energies count from the surface before the step, with any arriving gas far away. An imaginary wavenumber is from DFT's curvature along a direction that the optimiser's model gave, so its size is a lower limit. Stiff vibrations are the harmonic ones above 1300 cm⁻¹, of the atoms around the reacting bonds alone. A slab's gap and edges are those of the whole thin slab at its k-points, surface states and underside included, so they aren't the material's own. Those points omit Γ, so they can overstate even the slab's gap, and serve only to compare states. Where a molecule has no bound empty level, its LUMO is a state of its box. The dipole is the whole cell's, and is positive where its positive end is on top.", "in_order": [{"state": "the surface before the step", "is": "a minimum", "energy_eV": 0.0, "lengths_Å": {"H73–H74": 3.77, "In8–H73": 1.75, "Sb10–H74": 1.7}, "stiff_vibrations_per_cm": [1700, 1948], "bonded_neighbours_Å": {"In8": "H73 1.75, Sb5 2.86, Sb20 2.86, Sb4 2.87", "Sb10": "H74 1.70, In1 2.86, In2 2.86, In22 2.88", "H73": "In8 1.75", "H74": "Sb10 1.70"}, "bader_charges_e": {"In8": 0.65, "Sb10": -0.12, "H73": -0.37, "H74": -0.27}, "gap_eV": {"r²SCAN+rVV10": 1.44, "HSE06-D3(BJ)": 1.76}, "band_edges_from_the_vacuum_eV": {"r²SCAN+rVV10": {"highest_filled": -5.07, "lowest_empty": -3.63}, "HSE06-D3(BJ)": {"highest_filled": -5.2, "lowest_empty": -3.45}}, "dipole_e_Å": 0.19}, {"state": "the path's start", "is": "a minimum", "energy_eV": 0.0, "lengths_Å": {"H73–H74": 3.75, "In8–H73": 1.75, "Sb10–H74": 1.7}}, {"state": "the saddle", "is": "a saddle", "energy_eV": 0.59, "lengths_Å": {"H73–H74": 1.4, "In8–H73": 1.89, "Sb10–H74": 1.85}, "angles_deg": {"In8–H73–H74": 145, "Sb10–H74–H73": 161}, "imaginary_wavenumber_per_cm": 958, "stiff_vibrations_per_cm": [1363], "bonded_neighbours_Å": {"In8": "H73 1.89, Sb20 2.81, Sb4 2.86, Sb5 2.94", "Sb10": "H74 1.85, In2 2.83, In22 2.86, In1 2.92", "H73": "In8 1.89", "H74": "Sb10 1.85"}, "bader_charges_e": {"In8": 0.61, "Sb10": -0.27, "H73": -0.32, "H74": -0.1}, "gap_eV": {"r²SCAN+rVV10": 1.24, "HSE06-D3(BJ)": 1.54}, "dipole_e_Å": 0.25}, {"state": "the path's end", "is": "a minimum", "energy_eV": -0.71, "lengths_Å": {"H73–H74": 0.75, "In8–H73": 2.98, "Sb10–H74": 3.8}, "stiff_vibrations_per_cm": [4351], "bonded_neighbours_Å": {"In8": "Sb20 2.80, Sb4 2.81, Sb5 2.81", "Sb10": "In2 2.81, In1 2.81, In22 2.84", "H73": "H74 0.75", "H74": "H73 0.75"}, "bader_charges_e": {"In8": 0.49, "Sb10": -0.43, "H73": -0.01, "H74": 0.0}, "gap_eV": {"r²SCAN+rVV10": 1.45, "HSE06-D3(BJ)": 1.76}, "dipole_e_Å": 0.28}, {"state": "the surface after the step", "is": "a minimum", "bonded_neighbours_Å": {"In8": "Sb20 2.80, Sb5 2.81, Sb4 2.81", "Sb10": "In2 2.81, In1 2.81, In22 2.84"}, "bader_charges_e": {"In8": 0.47, "Sb10": -0.42}, "gap_eV": {"r²SCAN+rVV10": 1.44, "HSE06-D3(BJ)": 1.75}, "band_edges_from_the_vacuum_eV": {"r²SCAN+rVV10": {"highest_filled": -5.04, "lowest_empty": -3.59}, "HSE06-D3(BJ)": {"highest_filled": -5.16, "lowest_empty": -3.41}}, "dipole_e_Å": 0.25}, {"state": "the leaving gas", "is": "a molecule of H₂", "lengths_Å": {"H73–H74": 0.74}, "stiff_vibrations_per_cm": [4427], "bonded_neighbours_Å": {"H73": "H74 0.74", "H74": "H73 0.74"}, "bader_charges_e": {"H73": 0.0, "H74": 0.0}, "homo_lumo_gap_eV": {"r²SCAN+rVV10": 10.91, "HSE06-D3(BJ)": 11.48}}]}, "structures": {"about": "Positions in Å of the reacting groups and the atoms that hold them, with the vacuum along +z. The slab is periodic in its plane, so two bonded atoms may be printed a cell apart. The minima and saddles are r²SCAN+rVV10's.", "the path's start": "In1 -0.29 12.61 16.05; In2 4.92 12.61 16.07; Sb4 2.36 4.54 16.99; Sb5 6.86 4.54 16.96; In8 4.61 6.29 16.76; Sb10 2.31 11.46 16.38; Sb20 4.63 7.92 14.40; In22 2.37 9.56 14.22; H73 4.62 7.47 18.05; H74 2.32 10.40 17.71", "the saddle": "In1 -0.06 12.30 16.14; In2 4.89 12.44 16.06; Sb4 2.28 4.65 16.98; Sb5 6.65 4.87 17.03; In8 4.32 6.60 16.58; Sb10 2.52 11.02 16.62; Sb20 4.64 8.01 14.17; In22 2.38 9.64 14.12; H73 3.76 8.18 17.46; H74 3.08 9.39 17.31", "the path's end": "In1 0.00 12.44 16.10; In2 4.61 12.44 16.10; Sb4 2.30 4.54 16.93; Sb5 6.91 4.56 16.93; In8 4.60 5.94 16.11; Sb10 2.31 11.07 16.92; Sb20 4.61 8.07 14.30; In22 2.31 9.71 14.42; H73 4.61 7.54 18.63; H74 4.24 8.07 18.26"}, "run_times": ["relaxations with the learned potential PET-MAD and D3(BJ) (74 atoms): 29 s on 8 vCPUs (AMD EPYC).", "search for the step's paths with the learned potential PET-MAD and D3(BJ) (74 atoms): 402 s on 16 vCPUs (AMD EPYC).", "r²SCAN+rVV10 relaxation in our DFT code, with the learned potential PET-MAD choosing the steps, 3 runs (72 to 74 atoms): 68 to 191 s each on 16 vCPUs (AMD EPYC, Intel Xeon).", "r²SCAN+rVV10 single point in our DFT code, with a search for lower electronic states, 7 runs (72 to 74 atoms): 145 to 460 s each on 16 vCPUs (AMD EPYC, AMD EPYC 9755, Intel Xeon, Intel Xeon 6975P-C).", "r²SCAN+rVV10 search for saddles and their ends in our DFT code, with the learned potential PET-MAD choosing the steps (74 atoms): 518 s on 16 vCPUs (AMD EPYC).", "r²SCAN+rVV10 relaxation of a molecule in our DFT code, with the learned potential PET-MAD choosing the steps (2 atoms): 15 s on 8 vCPUs (AMD EPYC).", "r²SCAN+rVV10 single point of a molecule in our DFT code, with a search for lower electronic states (2 atoms): 25 s on 8 vCPUs (AMD EPYC 9755).", "rev-vdW-DF2 single point of a molecule in our DFT code, with a search for lower electronic states (2 atoms): 9 s on 8 vCPUs (AMD EPYC 9755).", "RPBE single point of a molecule in our DFT code, with a search for lower electronic states (2 atoms): 7 s on 8 vCPUs (AMD EPYC 9755).", "HSE06-D3(BJ) single point of a molecule in our DFT code, with a search for lower electronic states (2 atoms): 11 s on 8 vCPUs (AMD EPYC 9755).", "ωB97M-V single point of a molecule in our DFT code, with a search for lower electronic states (2 atoms): 66 s on 8 vCPUs (AMD EPYC 9755).", "rev-vdW-DF2 single point in our DFT code, with a search for lower electronic states (74 atoms): 104 s on 16 vCPUs (AMD EPYC).", "RPBE single point in our DFT code, with a search for lower electronic states (74 atoms): 155 s on 16 vCPUs (Intel Xeon).", "HSE06-D3(BJ) single point in our DFT code, with a search for lower electronic states (74 atoms): 4,285 s on 16 vCPUs (Intel Xeon).", "a run of our DFT code that needed more memory, 2 runs (72 to 74 atoms): 1,316 to 1,449 s each on 16 vCPUs (AMD EPYC).", "ωB97M-V single point in our DFT code, with a search for lower electronic states (74 atoms): 79 s on one H100.", "rev-vdW-DF2 single points on 3 structures in our DFT code, with a search for lower electronic states (74 atoms): 269 s on 16 vCPUs (AMD EPYC).", "RPBE single points on 3 structures in our DFT code, with a search for lower electronic states (74 atoms): 199 s on 16 vCPUs (AMD EPYC).", "HSE06-D3(BJ) single points on 3 structures in our DFT code, with a search for lower electronic states (74 atoms): 3,257 s on 16 vCPUs (Intel Xeon).", "ωB97M-V single points on 3 structures in our DFT code, with a search for lower electronic states (74 atoms): 228 s on one H100.", "r²SCAN+rVV10 force constants by finite differences in our DFT code, 4 runs (72 to 74 atoms): 877 to 3,379 s each on 16 vCPUs (AMD EPYC, Intel Xeon).", "r²SCAN+rVV10 force constants by finite differences in our DFT code (2 atoms): 27 s on 8 vCPUs (AMD EPYC 9755)."]}